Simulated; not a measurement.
{"formula": "Mg3Hf2", "space_group": "R-3m", "property": "Bader charges", "method": {"name": "r²SCAN, with Bader's analysis of the density", "program": "our DFT code", "known_error": "In our tests on over 100 crystals, our DFT code's and VASP's mean charges of an element differed by 0.01 e in the median, and by about 0.3 e at most, in perchlorates, where our DFT code's match a calculation with all the electrons."}, "notes": ["Sites are numbered by element in the order of the structure's list, and are given only where an element's atoms differ by 0.05 e or more.", "A Bader charge is not an oxidation state: in a salt it's usually smaller, and in an alloy it also counts how the atoms share the space.", "Our own script averages the atoms' charges, and gives any maximum of the density on a bond between two like atoms of a non-metal or metalloid to those atoms.", "Electrons between the atoms, as in an electride, count as an atom's unless the density has a maximum there.", "The values leave out spin–orbit coupling."], "structure": {"cell": {"a": 3.194, "c": 38.498}, "sites": [["Mg", "3a", 0, 0, 0], ["Mg", "6c", 0, 0, 0.4007], ["Hf", "6c", 0, 0, 0.1976]], "relaxed_in": "r²SCAN", "starting_structure": "a calculated one from the Alexandria database"}, "values": {"mean_charges_e": {"Mg": 0.37, "Hf": -0.55}, "charges_of_unlike_sites_e": {"Mg1": -0.45, "Mg2": 0.78}, "mean_basin_volumes_Å3": {"Mg": 18.9, "Hf": 28.4}}, "ground_state": {"method": "r²SCAN", "program": "our DFT code", "energy_above_hull_meV_per_atom": 39, "magnetic_order": "none"}, "run_times": {"this_property": ["Our DFT code, r²SCAN single point with Bader charges (5 atoms, 1,024 k-points): 26 s on 4 vCPUs (AMD EPYC)."]}}